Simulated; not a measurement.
{"formula": "Ti2NiGa2", "space_group": "P4/mbm", "property": "relaxed structure and formation energy", "method": {"name": "r²SCAN", "program": "dft", "known_error": "On alloys and other crystals with few anions or none in our tests, it missed measured formation enthalpies by 0.05 eV per atom and volumes by 1.5% on average. Its competing phases and elements may have used any of our builds. Put on one zero, their energies agreed within 0.13 meV per atom in nine of ten, but about one magnetic run in fifty ended in another state."}, "notes": ["A learned potential took the relaxation's first steps, and DFT finished it. No distortion of lower symmetry was looked for, except any that an order of spins or orbitals brings, so the crystal may be unstable against one.", "The hull is built from a list of measured and predicted phases of these elements, in the same method. Most of those were relaxed by a learned potential and then loosely by DFT, which in a few left the potential's cell as it was.", "In our tests the cohesive energies of 22 transition metals missed by 0.4 eV per atom on average, and a compound carries its elements' errors in proportion.", "The states at the Fermi level are averaged over about 0.1 eV.", "The formation energy is relative to ω-Ti (lower in r²SCAN than its usual form), ferromagnetic fcc Ni and α-Ga.", "Our list of phases has no other structure of this formula, so none was compared."], "structure": {"cell": {"a": 6.138, "c": 3.95}, "sites": [["Ti", "4g", 0.1674, 0.6674, 0], ["Ni", "2b", 0, 0, 0.5], ["Ga", "4h", 0.3579, 0.8579, 0.5]], "relaxed_in": "r²SCAN", "before_relaxation": {"source": "a calculated one from the Alexandria database", "space_group": "P4/mbm", "cell": {"a": 6.21, "c": 3.957}, "sites": [["Ti", "4g", 0.1665, 0.6665, 0], ["Ni", "2b", 0, 0, 0.5], ["Ga", "4h", 0.3577, 0.8577, 0.5]]}}, "values": {"formation_energy_eV_per_atom": -0.465, "energy_above_hull_meV_per_atom": 94, "cohesive_energy_eV_per_atom": 4.4, "band_gap_eV": 0.0, "states_at_fermi_level_per_eV_per_atom": 0.48, "unenhanced_sommerfeld_coefficient_mJ_per_K2_per_mol_of_atoms": 1.13, "density_g_per_cm3": 6.56, "volume_Å3_per_atom": 14.88, "magnetic_order": "none", "dimensions_of_bonding": 3, "is_polar": false, "nearest_neighbours_Å": {"Ni–Ga": 2.36, "Ti–Ga": 2.58}, "neighbours": {"Ti": "6 Ga (2 at 2.58 and 4 at 2.74 Å), 5 Ti (1 at 2.91 and 4 at 3.23 Å) and 4 Ni at 3.02 Å", "Ni": "4 Ga at 2.36 Å and 8 Ti at 3.02 Å [cuboctahedron]", "Ga": "2 Ni at 2.36 Å, 1 Ga at 2.47 Å and 6 Ti (2 at 2.58 and 4 at 2.74 Å)"}, "shortest_distances_of_other_pairs_Å": {"Ni–Ni": 3.95}, "lowest_mixture_of_other_formulas": [{"formula": "TiNiGa", "space_group": "P-62m", "share_of_atoms": 0.6, "formation_energy_eV_per_atom": -0.58, "structure_is_from": "the Materials Project"}, {"formula": "TiGa", "space_group": "P4/mmm", "share_of_atoms": 0.4, "formation_energy_eV_per_atom": -0.527, "structure_is_from": "the Materials Project"}], "energy_above_that_mixture_meV_per_atom": 94}, "notes_on_the_results": {"notes": ["No lower state came from starting with parallel or opposed spins."]}, "run_times": {"relaxation_and_ground_state": ["The learned potential PET-OMat, first guess at the structure, which DFT may not use (10 atoms): 10 s on 4 vCPUs (AMD EPYC).", "r²SCAN single point, 10 runs: from 9 s (10 atoms, 72 k-points, spin-polarised) to 31 s (20 atoms, 96 k-points, spin-polarised, light settings) on 4 vCPUs (Intel Xeon), summing to 3.2 min.", "r²SCAN single point (20 atoms, 96 k-points, spin-polarised, light settings): 16 s on 16 vCPUs (Intel Xeon).", "r²SCAN relaxation (10 atoms, 250 k-points, 5 steps): 16 s on 4 vCPUs (Intel Xeon).", "r²SCAN single point with band energies (10 atoms, 300 k-points, bands at 163 k-points): 14 s on 16 vCPUs (Intel Xeon).", "Together these used 23 vCPU-minutes."]}}